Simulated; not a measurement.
{"formula": "Al2O3", "space_group": "R-3c", "property": "point defect", "of": {"defect": "interstitial Fe"}, "method": {"name": "HSE06 supercell at one k-point, with the atoms relaxed from where r²SCAN left them after a search in PBEsol, and corrected for its size, with r²SCAN's changes of energy in a larger supercell of 190 atoms", "program": "VASP 6.6.1, with our DFT code for the band gap and the permittivities, and pydefect 0.10.1 for the correction", "known_error": "Twelve levels of V to Ni in five semiconductors, none an oxide or halide, lay 0.2 eV too near the valence band on average and up to 0.75; those tests had no larger supercell and no relaxation in the hybrid. This method failed a later check on impurities of many sorts, though it would have passed without the cases in Ge. It missed 11 of 52 measured levels, and we allowed at most a fifth. With each missed one put at a band edge, it was off by 17% of the gap on average, and a guess of mid-gap by 24%. That leaves out 54 more, which it hadn't settled or hadn't been run for. Of the 33 in hosts other than Ge it missed 2, and was off by 9%, against that guess's 24%."}, "notes": ["Charges from +4 to −4 were calculated, in a supercell of 80 atoms whose images lie 9.5 Å apart. There, at one mean-value k-point, away from Γ, VASP relaxed 38 defect structures with PBEsol, and then, with r²SCAN, the best at each charge that the defect held. A relaxation stops, often at its first step in the second functional, once it is predicted to gain under 4 meV more in the first or 8 meV in the second, and that gain is counted. One that runs out of steps may have up to 50 meV left. The size correction (after Kumagai and Oba) uses a static permittivity of 9.3 to 11.3 by axis.", "VASP then relaxed the perfect cell and nine of the defect's structures in HSE06, on the same lattice. The perfect cell's atoms hardly moved. The valence-band top is the perfect cell's highest level, moved by r²SCAN's step from its k-point to the true top, and the gap of 8.1 eV is HSE06's by our DFT code.", "Only its likeliest places were calculated, so a lower one may have been missed. Only the nearest neighbours are listed, so longer bonds may be left out.", "The remaining notes are on the crystal's structure and ground state.", "The gap in r²SCAN is typically 20 to 30% too narrow, by our tests."], "caution": "Some of these results are doubtful; see the notes after them.", "structure": {"cell": {"a": 4.759, "c": 12.995}, "sites": [["Al", "12c", 0, 0, 0.1481], ["O", "18e", 0.3064, 0, 0.25]], "relaxed_in": "r²SCAN", "starting_structure": "a measured one from the Crystallography Open Database"}, "values": {"host_band_gap_eV": 8.09, "stable_charges": [4, 3, 2, 1, 0, -2], "transition_levels": [{"charges": "+4/+3", "above_valence_band_eV": 0.0, "below_conduction_band_eV": 8.09}, {"charges": "+3/+2", "above_valence_band_eV": 1.77, "below_conduction_band_eV": 6.33}, {"charges": "+2/+1", "above_valence_band_eV": 4.64, "below_conduction_band_eV": 3.46}, {"charges": "+1/0", "above_valence_band_eV": 6.77, "below_conduction_band_eV": 1.32}, {"charges": "0/-2", "above_valence_band_eV": 7.59, "below_conduction_band_eV": 0.5}], "capture_of_a_carrier": {"charge_before": 3, "captures": "electron", "zero_phonon_line_eV": 6.33, "relaxation_energy_eV": 1.22, "mean_phonon_energy_meV": 92, "huang_rhys_factor": 13.2, "classical_barrier_to_nonradiative_capture_eV": 5.37, "emission_peak_if_radiative_eV": 5.11, "emission_width_at_300_K_eV": 0.81}}, "ground_state": {"method": "r²SCAN", "program": "our DFT code", "energy_above_hull_meV_per_atom": 0, "magnetic_order": "none"}, "notes_on_the_results": {"notes": ["With r²SCAN, VASP also relaxed the states that are stable or nearly so in a larger supercell, of 190 atoms whose images lie 12.7 Å apart, and corrected them likewise. That changed their energies by −0.13 eV at +4, −0.06 eV at +3, −0.01 eV at +2, −0.03 eV at +1, −0.06 eV at 0, −0.10 eV at −1 and −0.22 eV at −2. HSE06 wasn't run in that cell, and its energies at those charges are given the same changes.", "As the Fermi level rises through the gap, the defect's charge goes from +4 to +3, then +2, then +1, then 0, then −2. (+4/+3) lies 0.00 eV above the valence-band top and 8.09 eV below the conduction-band bottom. (+3/+2) lies 1.77 eV above the valence-band top and 6.33 eV below the conduction-band bottom. (+2/+1) lies 4.64 eV above the valence-band top and 3.46 eV below the conduction-band bottom. (+1/0) lies 6.77 eV above the valence-band top and 1.32 eV below the conduction-band bottom. (0/−2) lies 7.59 eV above the valence-band top and 0.50 eV below the conduction-band bottom. It takes more than one electron at once (negative U), and there the charge −1 lies 0.86 eV higher.", "Counting from the valence-band top, the study from r²SCAN's energies, in the same gap, has (+4/+3) at 0.56 eV; (+3/+2) at 2.08 eV; (+2/+1) at 4.96 eV; (+1/0) at 6.53 eV; (0/−2) at 7.66 eV.", "At a charge of +2, it has 6 O at 1.94 Å and 2 Al at 2.23 Å. At a charge of +1, with three unpaired electrons and 92% of the atoms' spin on one Fe, it has 6 O at 2.06 Å and 2 Al at 2.19 Å. At a charge of +3, with one unpaired electron and 96% of the atoms' spin on one Fe, it has 6 O at 1.88 Å and 2 Al at 2.28 Å. At a charge of 0, with two unpaired electrons and 92% of the atoms' spin on one Fe, it has 6 O at 2.12 Å and 2 Al at 2.13 Å. At a charge of +4, with two unpaired electrons and 96% of the atoms' spin on one Fe, it has 6 O at 1.84 Å.", "The defect's own relaxation in HSE06 gained 0.01 eV at +4, 0.01 eV at +3, 0.01 eV at +2, 0.01 eV at +1, 0.00 eV at 0, 0.02 eV at −1, 0.03 eV at −2, 0.04 eV at −3 and 0.04 eV at −4.", "At a charge of +3 the defect can capture an electron from the conduction-band bottom, which frees 6.33 eV. The atoms then move, by 0.9 amu^½ Å in mass-weighted distance, and give 1.22 eV to phonons, so the emission peaks at 5.11 eV. Of that relaxation, 0.52 eV is the correction for the cell's size, mostly for the ions' polarisation beyond it. The motion and its forces are only those within the cell. By the forces that set off that motion, the phonons' mean energy is 92 meV, and so the Huang–Rhys factor is 13. That makes the band 0.79 eV wide at half its height in the cold, and 0.81 eV at 300 K. The two states' parabolas cross 5.4 eV up, which is the classical barrier to capture without light. Any error in HSE06's gap passes into these energies. Stiff modes rule the phonons' mean energy, so the Huang–Rhys factor is a lower bound. This isn't the light of a transition within Fe's own d or f shells, which wasn't calculated. In our one test, HSE06 put the emission of C in GaN 0.6 eV too low.", "Where Fe has a partly filled d or f shell, its levels are less sure, since its starting structures and spins come from semilocal functionals, and a hybrid too can misplace such a shell. That near the valence-band top, and at so high a charge, (+4/+3) may not lie in the gap at all, given the error of the correction for the cell's size.", "In the study in r²SCAN, the last hole at a charge of +4 is bound hardly more deeply, if at all, than one that traps itself in the perfect crystal, which gains 0.81 eV with its self-interaction avoided. So it may belong or pass to the host, and that charge may not be stable. HSE06 often makes so wide a gap too narrow, by a few tenths of an eV or, in the widest, by over 2 eV, so levels may lie further from one edge or both than is given, and one just inside the true gap may be missed.", "The functionals r²SCAN and HSE06 agree that this defect can turn positive (a donor level) or negative (an acceptor level), and that it is stable at a charge of +4, +3, +2, +1, 0 and −2. A level counts here however deep it is, and needn't dope the crystal. Further charges may be stable in r²SCAN. Of the levels that can be compared, (+4/+3) differs most: r²SCAN and HSE06 put it 7% and 0% of the way up their gaps, and differ by 7% of the gap. These results aren't independent: the hybrid starts from r²SCAN's structures and spins and tries no other charge, and r²SCAN takes HSE06's band edges. The defect wasn't calculated in DD-RSH-CAM.", "Across a series of dopants between the atoms in this crystal, r²SCAN, HSE06 and DD-RSH-CAM agree on the trend of the levels that all three give as values. Among 8 dopants, 30 pairs of those levels have the same charges and lie at least 5% of the gap apart in some functional, and all three put 30 of these pairs in the same order. That leaves out any level that one of them doesn't settle, on which they may agree less. On whether a dopant can turn positive, negative, both or neither anywhere in the gap, they agree for 8 of the 8 whose stable charges all three give."]}, "run_times": {"this_property": ["Our DFT code, r²SCAN single point (10 atoms, 100 k-points): 6 s on 4 vCPUs (Intel Xeon).", "Our DFT code, HSE06 single point with band energies (10 atoms, 4×4×4 k-mesh, bands at 1 k-point): 9 s on 16 vCPUs (AMD EPYC).", "Our DFT code, r²SCAN single point with band energies (10 atoms, 6×6×6 k-mesh, bands at 4 k-points): 5 s on 4 vCPUs (Intel Xeon).", "Our DFT code, r²SCAN DFPT Γ-point phonons, permittivity and Born charges with their ground state (10 atoms, 100 k-points, further k-points of its own for the field's response): 9 s on 16 vCPUs (AMD EPYC).", "pydefect, finite-size charge corrections, 61 runs: 2 to 3 s each on 4 vCPUs, summing to 2.5 min.", "Its runs, timed or not, include those on the perfect crystal, and the semilocal search for the defect's structures."]}}